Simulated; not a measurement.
{"formula": "Co2PdTa4Se12", "space_group": "C2/m", "property": "vacancy", "of": {"defect": "Co vacancy", "charge": 0}, "method": {"name": "r²SCAN+rVV10 supercell, relaxed in a fixed cell", "program": "dft", "known_error": "In 25 pure metals the vacancy's energy was 0.3 eV from the measured one on average and up to 1.1 eV off; no alloy or metallic compound was checked, and of magnetic compounds only two oxides, whose O vacancies were 0.3 and 0.9 eV too high."}, "notes": ["It is in a supercell of 95 atoms that repeats every 10.8 Å.", "In the compound the chemical potential of Co is at most its element's, and wherever it is lower, the vacancy costs less by as much.", "The values leave out spin–orbit coupling."], "caution": "The crystal's structure or ground state is in some doubt; see the notes after the results.", "values": {"formation_energy_with_its_atom_put_in_its_element_eV": 2.01, "the_same_with_no_atom_moved_eV": 2.29, "element_as": "ferromagnetic fcc Co (space group Fm-3m, lower in r²SCAN+rVV10 than its usual form)", "change_of_net_moment_muB": 0.0}, "structure": {"cell": {"a": 13.116, "b": 3.411, "c": 19.249, "beta": 109.3}, "sites": [["Co", "4i", 0.2317, 0, 0.2838], ["Pd", "2a", 0, 0, 0], ["Ta", "4i", 0.2543, 0, 0.5942], ["Ta", "4i", 0.3744, 0, 0.8489], ["Se", "4i", 0.0324, 0, 0.8821], ["Se", "4i", 0.1312, 0, 0.4505], ["Se", "4i", 0.1928, 0, 0.0742], ["Se", "4i", 0.1834, 0, 0.7631], ["Se", "4i", 0.3813, 0, 0.3942], ["Se", "4i", 0.399, 0, 0.719]], "relaxed_in": "r²SCAN+rVV10", "starting_structure": "a calculated one from the Materials Project"}, "ground_state": {"method": "r²SCAN+rVV10", "program": "dft", "energy_above_hull_meV_per_atom": 0, "magnetic_order": "none"}, "notes_on_the_results": {"notes": ["Relaxing moves the nearest atoms: 5 Se by between 0.19 Å inwards and 0.17 Å outwards.", "A learned potential (PET-OMat) gave DFT its first guess, and found no other low minimum by pushing the atoms around this vacancy.", "The remaining notes are on the crystal's structure and ground state.", "The ground state's bands, in r²SCAN+rVV10, touch or overlap only slightly, and that functional can close a real gap."]}, "run_times": {"this_property": ["The learned potential PET-OMat, relaxations of a supercell with a vacancy (94 atoms, 1 defect position): 44 s on 16 vCPUs (AMD EPYC).", "r²SCAN+rVV10 relaxation in a fixed cell (94 atoms, 9 k-points, 6 steps): 8 s on one H100 GPU.", "r²SCAN+rVV10 relaxation in a fixed cell (95 atoms, 9 k-points, 5 steps): 2.0 min on 16 vCPUs (AMD EPYC).", "r²SCAN+rVV10 single point, 5 runs: from 86 s (94 atoms, 9 k-points, spin-polarised) to 5.0 min (94 atoms, 75 k-points) on 16 vCPUs, summing to 12 min.", "r²SCAN+rVV10 single point (19 atoms, 45 k-points): 17 s on 4 vCPUs (AMD EPYC 9R45).", "Together these used 4.0 vCPU-hours and 8 s of an H100.", "Its runs, timed or not, include those on the perfect crystal, but not any shared ones behind its element's energy."]}}